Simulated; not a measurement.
{"property": "core-level binding energies and their shifts (XPS)", "surface": "bare rutile GeO₂(110)", "species": "The face's own top atoms, with nothing added.", "structure_from": "r²SCAN+rVV10 in our DFT code relaxed it.", "series": ["Core levels of the bare (110) faces of rutile oxides, changing the metal"], "slab": "The slab was cut from the bulk crystal, with 4 trilayers, of which the lowest 2 are held. Its back is bare and relaxed. Here its cell has 96 O and 48 Ge in all, on 1.07 nm². Binding on this face changes with the number of layers. On the bare slab, split water is bound about 0.1 eV (7%) more weakly than with five or six.", "definition": "A binding energy is the energy that takes one electron out of that atom's core shell, with the other electrons relaxed and the nuclei held, as in the main line of an X-ray photoelectron spectrum (XPS). It counts from the clean face's vacuum level, with the substrate's own lines held where they are on the clean face, as spectra are aligned in practice. A measured spectrum counts from the sample's Fermi level, and so lies several eV lower, so it's the distances between the lines here, the substrate's included, that compare with one. A shift is this line less the other, so that a positive one is a higher binding energy. Its initial-state part is the change in the depth of the shell's Kohn–Sham level without a hole, and its final-state part is the rest, which is negative where the hole is better screened. Satellites, multiplets and vibrations are left out.", "method": "Plane-wave PAW DFT in VASP 6.6.1, in r²SCAN, HSE06 and PBEsol, all on that one structure, with a cutoff of 450 eV, real-space projectors, Gaussian smearing of 0.05 eV, the Γ point, and the Coulomb kernel cut off across the vacuum. The PAW files are O and Ge_d. Each energy is the difference of two self-consistent total energies, with and without the hole (ΔSCF). The hole is spherical and has no spin, and the rest of the core is frozen. The runs have no spin. The electron leaves the slab. Our own classical correction turns the thin slab, with a hole in every cell, into a thick solid with one hole. It treats the hole as a charge in a layered dielectric (after Komsa and Pasquarello, Phys. Rev. Lett. 110, 095505, 2013), whose permittivity is the slab's own answer to a field in r²SCAN. With a hole the bands' fillings are held, with few or no empty bands, so VASP's warnings of too few bands and of their order are expected. The energy is minimised until a step gains under 3 meV, or for at most 16 steps (twice, if those still gain over 30), in PBEsol from the ground state's orbitals, and then in each other functional from the last one's. That aims at the state which grows out of the ground state, though where the hole pulls an empty level down, electrons can drift into it. Ge's 3d shell is in the valence, so a hole in its 3p shell stands in for one in 3d. Charges are Bader's, from critic2, and count the hole's own. They're only a rough guide to a shift, since a hole makes its atom's basin swell, and the border between two atoms of one element moves easily. A bond here is a distance within about 0.4 Å of the sum of two covalent radii.", "scale": "The calculation gives only differences, so each functional is made to match one measured line of each element, which no shift depends on: O 1s at 539.9 eV in H2O gas (as given by Ozaki et al., 2016); Ge 3d5/2 at 36.85 eV in GeH4 gas (our estimate from the unresolved doublet's 36.9 eV in Perry and Jolly, 1973, on a later calibration).", "known_errors": "Our lab check was on OH, water and small molecules on oxides, half of them on TiO₂. r²SCAN missed 14 measured shifts between two lines of one element in one sample by 0.30 eV on average, or 11% of their mean size (HSE06 by 0.31 eV and PBEsol by 0.29 eV), and by 1.1 at most, and had the right sign in 14 of the 14 of 0.2 eV or more. It missed 4 distances between lines of unlike elements by 0.34 eV on average, or 0.16% (HSE06 by 0.26 eV and PBEsol by 0.53 eV), and by 0.5 at most. That met our own marks. It had no case like this one, with such a species on this sort of substrate, so these values' errors may be larger. On the molecules by which we chose the PAW files, r²SCAN's shifts differed on average from those of all-electron PySCF, whose whole core relaxes, by 0.03 eV for O (2%; 8 molecules; 0.05 eV in the final-state part alone) and 0.04 eV for Ge (1%; 5 molecules; 0.10 eV in the final-state part alone). In tests on a few insulators and semiconductors, a line moved by 0.03 eV on average and 0.16 at most with the holes twice as far apart, at the same coverage (21 holes, in PBEsol); by 0.03 eV on average and 0.10 at most with a thicker slab (9 holes, in PBEsol); by 0.01 eV on average and 0.08 at most with a finer k-mesh (15 holes, in PBEsol); by 0.03 eV on average and 0.13 at most with a cutoff of 600 eV and exact projectors (9 holes, in r²SCAN). Between our thin slabs of one compound, the distance of the substrate's own lines from each other varies by up to about 0.4 eV (0.7 in SrTiO₃). A line also depends on its structure: bonds 0.02 Å shorter moved one molecule's Hf 4f by 0.22 eV.", "substrate": {"about": "Its own lines are of a hole on one atom near the clean slab's middle, which is only 6 Å under its outermost atoms, moved by their initial-state shifts to the mean of that element's atoms there.", "binding_energy_eV": {"Ge 3d5/2": {"r²SCAN": 38.53, "HSE06": 38.74, "PBEsol": 38.25}, "O 1s": {"r²SCAN": 538.0, "HSE06": 538.06, "PBEsol": 537.93}}, "standard_deviation_of_those_atoms'_levels_in_r²SCAN_eV": {"Ge": 0.16, "O": 0.06}, "electronic_permittivity_in_the_slab's_middle_in_r²SCAN": 3.9}, "lines": [{"line": "O 1s", "atom": "O1", "which_is": "O bonded to 2 Ge", "atoms_like_it_with_itself": 6, "bond_lengths_ang": {"Ge": [1.79, 1.79]}, "height_over_the_clean_face's_outermost_heavy_atom_ang": 0.0, "binding_energy_eV": {"r²SCAN": 536.5, "HSE06": 536.54, "PBEsol": 536.58}, "shifts": [{"from": "the substrate's own line", "eV": {"r²SCAN": -1.5, "HSE06": -1.52, "PBEsol": -1.35}, "initial-state_part_in_r²SCAN_eV": -1.75, "final-state_part_in_r²SCAN_eV": 0.25}], "in_r²SCAN": {"bader_charge_without_and_with_the_hole_e": [-1.21, -0.72], "correction_for_the_hole's_images_already_included_eV": 3.12}}, {"line": "Ge 3d5/2", "atom": "Ge2", "which_is": "Ge bonded to 6 O", "atoms_like_it_with_itself": 6, "bond_lengths_ang": {"O": [1.79, 1.79, 1.96, 1.96, 1.99, 1.99]}, "height_over_the_clean_face's_outermost_heavy_atom_ang": -1.1, "binding_energy_eV": {"r²SCAN": 37.8, "HSE06": 37.99, "PBEsol": 37.6}, "shifts": [{"from": "the substrate's own line", "eV": {"r²SCAN": -0.73, "HSE06": -0.76, "PBEsol": -0.65}, "initial-state_part_in_r²SCAN_eV": -0.99, "final-state_part_in_r²SCAN_eV": 0.26}], "in_r²SCAN": {"bader_charge_without_and_with_the_hole_e": [2.52, 2.77], "correction_for_the_hole's_images_already_included_eV": 3.05}}, {"line": "O 1s", "atom": "O3", "which_is": "O bonded to 3 Ge", "atoms_like_it_with_itself": 12, "bond_lengths_ang": {"Ge": [1.87, 1.87, 1.96]}, "height_over_the_clean_face's_outermost_heavy_atom_ang": -1.2, "binding_energy_eV": {"r²SCAN": 538.49, "HSE06": 538.56, "PBEsol": 538.43}, "shifts": [{"from": "the substrate's own line", "eV": {"r²SCAN": 0.49, "HSE06": 0.5, "PBEsol": 0.5}, "initial-state_part_in_r²SCAN_eV": 0.44, "final-state_part_in_r²SCAN_eV": 0.05}], "in_r²SCAN": {"bader_charge_without_and_with_the_hole_e": [-1.24, -0.77], "correction_for_the_hole's_images_already_included_eV": 3.04}}, {"line": "Ge 3d5/2", "atom": "Ge4", "which_is": "Ge bonded to 5 O", "atoms_like_it_with_itself": 6, "bond_lengths_ang": {"O": [1.8, 1.86, 1.86, 1.87, 1.87]}, "height_over_the_clean_face's_outermost_heavy_atom_ang": -1.5, "doubt": "Its energy was slow to settle, probably as electrons drifted into a level that the hole pulls down. So every functional's value may include some or all of that transfer, and a measured line may be split, or lie higher. ", "binding_energy_eV": {"r²SCAN": 39.19, "HSE06": 39.45, "PBEsol": 38.89}, "shifts": [{"from": "the substrate's own line", "eV": {"r²SCAN": 0.66, "HSE06": 0.71, "PBEsol": 0.65}, "initial-state_part_in_r²SCAN_eV": 0.48, "final-state_part_in_r²SCAN_eV": 0.18}], "in_r²SCAN": {"bader_charge_without_and_with_the_hole_e": [2.48, 2.71], "correction_for_the_hole's_images_already_included_eV": 3.0}}, {"line": "O 1s", "atom": "O5", "which_is": "O bonded to 3 Ge", "atoms_like_it_with_itself": 6, "bond_lengths_ang": {"Ge": [1.84, 1.99, 1.99]}, "height_over_the_clean_face's_outermost_heavy_atom_ang": -2.4, "binding_energy_eV": {"r²SCAN": 537.31, "HSE06": 537.33, "PBEsol": 537.27}, "shifts": [{"from": "the substrate's own line", "eV": {"r²SCAN": -0.69, "HSE06": -0.72, "PBEsol": -0.66}, "initial-state_part_in_r²SCAN_eV": -0.66, "final-state_part_in_r²SCAN_eV": -0.03}], "in_r²SCAN": {"bader_charge_without_and_with_the_hole_e": [-1.3, -0.8], "correction_for_the_hole's_images_already_included_eV": 2.96}}], "agreement_of_the_functionals": {"shifts_whose_sign_they_agree_on": 5, "shifts_whose_sign_they_disagree_on": 0, "their_mean_span": "0.08 eV, or 10% of the shifts' mean size"}, "structure": {"about": "In Å, with z along the outward normal. The atoms with lines are numbered, and the slab's nearest atoms follow.", "cell_ang": [[10.619, 0.0, 0.0], [3.333, 10.083, 0.0], [0.0, 0.0, 22.0]], "atoms": ["O1 0.00 0.00 0.00", "Ge2 1.16 0.84 -1.07", "O3 -0.02 -2.43 -1.17", "Ge4 0.50 4.20 -1.46", "O5 3.64 -5.04 -2.44", "Ge -1.16 -0.84 -1.07", "O 2.33 1.68 0.00", "O 0.50 4.20 -3.26", "Ge 3.64 -5.04 -4.28", "O 0.99 5.98 -1.17", "O 0.02 2.42 -1.17", "Ge 1.82 -2.52 -1.46", "Ge -0.51 -4.20 -1.46", "O -1.34 4.30 -1.17", "O 2.34 4.11 -1.17", "O 2.31 -0.75 -1.17", "O 0.00 0.00 -2.44", "O 2.32 1.68 -2.44", "Ge 4.81 -4.20 -1.07", "Ge 2.48 -5.88 -1.07", "O 1.33 -4.30 -1.17", "O 3.64 -5.04 0.00", "O -2.31 0.74 -1.17", "O -2.33 -1.68 0.00", "O 4.09 -3.21 -4.39", "O 1.76 -4.89 -4.39", "O 3.19 -6.87 -4.39", "O 5.52 -5.19 -4.39", "O -2.33 -1.68 -2.44"]}, "run_times": ["the ground state of a slab in VASP, in PBEsol and then r²SCAN and then HSE06, with its answer to a field (144 atoms): 3,483 s on 16 vCPUs (AMD EPYC).", "a core hole of a slab in VASP, in PBEsol and then r²SCAN and then HSE06, 7 runs (144 atoms): 1,929 to 3,464 s each on 16 vCPUs (AMD EPYC, Intel Xeon)."]}